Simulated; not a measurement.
{"film": "amorphous In–Ga–Zn oxide (In:Ga:Zn = 5:1:3)", "defect": "one added H", "method": "Plane-wave PAW DFT in VASP 6.6.1, with the potentials In_d, Ga_d_GW, Zn, O and H, at 450 eV, in a periodic amorphous cell of about 72 metal atoms, made self-consistent at the one k-point (¼, ¼, ¼). Each run begins with a rough one in PBEsol, which in a charged cell gives a BRMIX warning, as it starts from neutral atoms. Every run is a single point at a structure that r²SCAN relaxed in our DFT code, in a cell that a learned potential had quenched. A defect's structure is a minimum from a search about one site. It needn't be the lowest there, nor its charge the stable one. The cell has one defect for about 100 O, and a uniform background cancels any charge. Its O are matched to the perfect film's by the least movement, which also names any vacant site, and a distance from the defect is from the nearest of that site and its H. r²SCAN and LAK are meta-GGAs, and HSE06 is a screened hybrid. A quadrupole coupling, as NMR sees it, is C_Q = eQV_zz/h, where V_zz is the largest principal value in size of the electric field gradient at the nucleus, with the atoms at rest and no spin. η is that tensor's asymmetry, from 0 to 1, and near 1 the sign of C_Q means little. Q is 2.85783 for ²H, −25.58 for ¹⁷O, 772 for ¹¹⁵In, 107 for ⁷¹Ga and 122 for ⁶⁷Zn, in mb (Pyykkö, Mol. Phys. 116, 1328, 2018), the last good to 8%. The cores are frozen, so their polarisation is left out. The atoms described are any H, any hydroxyl's O, the nearest metal to any H on metal and, where electrons are trapped, the nearby metal or pair of metals whose spheres gain most s electrons in r²SCAN. Beside an H, those must also match the metals that hold the electrons in our DFT code. If that leaves no O or no metal, the most changed one is added, which is that within 4 Å whose 1s level the defect moves most, up or down. In, Ga and Zn count as bonded to O within 2.65, 2.35 and 2.5 Å, and to H within 2.45, 2.2 and 2.25, and H to O within 1.3.", "film's_making": "The film is modelled by 6 cubic, periodic and stoichiometric cells of 168 atoms, with no surface and no hydrogen of their own. A learned potential cooled each from a melt, at 10 K/ps from 1,900 to 700 K, at no pressure. 2 more of this film's cells were dropped for beginning to crystallise. r²SCAN relaxed the cells to zero pressure, though a cube keeps a shear stress of about 1 GPa, and aged them: it put a vacancy (neutral, and +2) or a proton at each O, or a hydride beside each metal atom, relaxed, undid that and relaxed again, and kept any form that was over 0.04 eV lower with no O–O or metal–metal bond. A wider search can still find lower ones. A sputtered or ALD film isn't made so, and its structure may differ.", "known_errors": "Against PySCF's r²SCAN with all electrons in 11 small molecules, the gradients at In, Ga and Zn were on average 10 to 12% too small with the usual potentials, and 2 to 4% with semicore ones, which free the next s and p shells. With either they were about 4% too small at O, and 3% too large at H. In four cells of amorphous InGaZnO₄, semicore potentials raised In's by 10%, Ga's by 9% and Zn's by 4%. No value here is corrected for that. In five defects' cells with the usual potentials, a cutoff of 600 eV or four k-points moved an element's in r²SCAN by under 1% on average. No larger cell was tried, and no second code has repeated a film.", "lab_check": "Against seven measured couplings of Zn, Ga and O in crystalline oxides and hydroxides, r²SCAN's median miss was 20%, which misses our bar of 15%, LAK's 20% and HSE06's 18%. r²SCAN's were 20 to 26% too small at three Ga, 43% at the one Zn, and up to 17% too large at three O. With semicore potentials, which we tried afterwards, its median miss was 18%. We found none at In or H, or in a film.", "series": "Quadrupole couplings: added H atoms in amorphous In–Ga–Zn oxide (In:Ga:Zn = 5:1:3)", "cell": {"name": "cell 3, site 125", "atoms_with_no_defect": "In40 Ga8 Zn24 O96", "side_Å": 12.96, "film's_density_g/cm³": 6.31}, "charge": "−1", "hydrogen_is": "a hydroxyl", "atoms_within_4_Å_of_the_defect_or_described_below,_by_their_numbers_in_this_cell,_xyz_in_Å": "H 168: 0.00 0.00 0.00; O 167: -0.27 -0.31 0.93; O 88: 0.44 0.52 -1.35; Zn 50: 0.20 -2.30 0.69; In 38: 1.39 0.20 2.22; O 74: 1.94 -1.83 -0.34; In 34: -1.43 1.43 -1.82; In 15: 1.59 2.15 -0.52; In 22: -2.66 -0.25 0.79; O 125: -2.37 -0.54 -1.52; In 3: 1.57 -0.99 -2.23; O 159: 0.94 2.30 1.72; O 99: 2.86 0.70 0.74; In 32: -1.19 2.41 1.46; O 118: -1.97 -2.31 0.76; O 163: -0.46 3.03 -0.69; O 162: 1.32 -2.04 2.36; Ga 40: 3.67 -0.76 -0.10; In 24: -1.73 -2.16 -2.72; O 92: 0.06 0.02 3.92; O 121: 0.35 -2.65 -2.90", "about_this_form": ["In r²SCAN this form's highest filled level lies over the conduction edge or within 0.3 eV of it, so in a larger cell the band may take its electrons.", "Its H is bonded as at charge +1, and metals nearby trap the two further electrons. Except in Ga-rich films with no In, such forms nearly always lie over their site's form at +1 in HSE06, even with the Fermi level at the conduction edge."], "nuclei": [{"nucleus": "²H of atom 168", "is": "a hydroxyl's H", "neighbours_(and_how_many_O_each_metal_has)": "nearest O at 1.015 and 1.51 Å; its O has Zn at 2.06 Å (5 O), In at 2.17 Å (6 O), In at 2.39 Å (5 O)", "C_Q_MHz": {"r²SCAN": 0.155, "LAK": 0.15, "HSE06": 0.156}, "η": {"r²SCAN": 0.02, "LAK": 0.02, "HSE06": 0.02}}, {"nucleus": "¹⁷O of atom 167", "is": "a hydroxyl's O", "neighbours_(and_how_many_O_each_metal_has)": "Zn at 2.06 Å (5 O), In at 2.17 Å (6 O), In at 2.39 Å (5 O); H at 1.015 Å", "from_the_defect_Å": 1.01, "in_the_perfect_film": "In at 2.02 Å (5 O), In at 2.03 Å (5 O), In at 2.15 Å (6 O)", "moved_from_there_Å": 2.06, "in_the_perfect_film_in_r²SCAN": {"C_Q_MHz": 4.75, "η": 0.54}, "C_Q_MHz": {"r²SCAN": -3.01, "LAK": -3.48, "HSE06": -3.11}, "η": {"r²SCAN": 0.58, "LAK": 0.46, "HSE06": 0.66}}, {"nucleus": "¹¹⁵In of atom 32", "is": "a metal with a share of the trapped electrons", "neighbours": "O at 2.15, 2.17, 2.19 and 2.36 Å; nearest metal In at 3.11 Å", "from_the_defect_Å": 3.06, "in_the_perfect_film": "O at 2.02, 2.09, 2.10, 2.13 and 2.36 Å; nearest metal Zn at 3.19 Å", "moved_from_there_Å": 0.29, "s_electrons_gained_in_r²SCAN": 0.1, "in_the_perfect_film_in_r²SCAN": {"C_Q_MHz": 203, "η": 0.76}, "C_Q_MHz": {"r²SCAN": 145, "LAK": -158, "HSE06": 159}, "η": {"r²SCAN": 0.92, "LAK": 0.96, "HSE06": 0.96}}, {"nucleus": "¹¹⁵In of atom 22", "is": "a metal with a share of the trapped electrons", "neighbours": "O at 2.17, 2.21, 2.30, 2.34 and 2.39 Å; nearest metal Zn at 3.11 Å", "from_the_defect_Å": 2.78, "in_the_perfect_film": "O at 2.03, 2.12, 2.18, 2.24 and 2.28 Å; nearest metal Zn at 3.00 Å", "moved_from_there_Å": 0.51, "s_electrons_gained_in_r²SCAN": 0.07, "in_the_perfect_film_in_r²SCAN": {"C_Q_MHz": 178, "η": 0.78}, "C_Q_MHz": {"r²SCAN": -209, "LAK": -208, "HSE06": -221}, "η": {"r²SCAN": 0.4, "LAK": 0.4, "HSE06": 0.41}}], "other_atoms_within_4_Å": {"columns": "the atom (and its neighbours), its distance from the defect in Å, C_Q in MHz in the perfect film in r²SCAN, the same here in r²SCAN, LAK and HSE06, and η here in r²SCAN", "rows": ["O 88 (In3) 1.51 4.56 3.69 3.41 3.93 0.35", "Zn 50 (5 O, was 4 O) 2.41 24.7 18.9 19.4 19.1 0.61", "In 38 (6 O, was 5 O) 2.63 253 122 121 128 0.84", "O 74 (InGaZn2) 2.69 2.19 2.13 2.02 2.23 0.35", "In 34 (5 O, was 6 O) 2.72 208 -171 -168 -180 0.12", "In 15 (6 O) 2.73 -173 -176 -174 -185 0.91", "O 125 (In4) 2.87 -2.89 -2.84 -2.63 -2.95 0.36", "In 3 (5 O) 2.90 -177 -199 -197 -211 0.37", "O 159 (In3Zn) 3.02 -1.06 1.60 1.51 1.62 0.60", "O 99 (In3Ga) 3.04 2.06 -1.62 -1.56 1.68 0.94", "O 118 (In2Zn2) 3.13 -2.26 -2.59 -2.38 -2.82 0.27", "O 163 (In4) 3.14 2.80 2.65 2.54 2.94 0.97", "O 162 (In2GaZn) 3.39 1.69 0.63 0.53 0.72 0.27", "Ga 40 (5 O) 3.75 -24.8 -25.4 -25.7 -26.3 0.29", "In 24 (5 O) 3.88 173 172 168 179 0.50", "O 92 (In3Zn, was In2Zn) 3.92 2.94 1.91 1.81 1.96 0.97", "O 121 (In4) 3.94 0.52 0.51 0.52 0.46 0.88"]}, "run_times": ["r²SCAN ground state, with core levels and field gradients, in VASP, 2 runs (168 to 169 atoms): 543 to 647 s each on 16 vCPUs (Intel Xeon).", "LAK ground state, with core levels and field gradients, in VASP (169 atoms): 837 s on 16 vCPUs (AMD EPYC).", "HSE06 ground state, with core levels and field gradients, in VASP (169 atoms): 3,103 s on 16 vCPUs (AMD EPYC)."]}